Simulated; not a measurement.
{"formula": "ZnHf3N2", "space_group": "P6_3/mmc", "property": "plasma frequency and Fermi velocity", "method": {"name": "r²SCAN", "program": "The DFT code and BoltzTraP2 26.3.1", "known_error": "In our tests on 28 metals, its plasma frequencies missed the measured ones by 13% in the median and were mostly too high, most of all in the magnets Fe and FeSn, at 1.7 and 2.6 times the measured."}, "notes": ["BoltzTraP2 interpolated the bands from 616 irreducible k-points. The sums over the Fermi surface are at 300 K, without spin–orbit coupling. The plasma frequency is Drude's, unscreened. All electrons are taken to have one mean free path λ, which isn't calculated. Correlations that make electrons heavier are left out."], "structure": {"cell": {"a": 3.212, "c": 19.018}, "sites": [["Zn", "2b", 0, 0, 0.25], ["Hf", "2a", 0, 0, 0], ["Hf", "4f", "1/3", "2/3", 0.135], ["N", "4f", "1/3", "2/3", 0.5686]], "relaxed_in": "r²SCAN", "starting_structure": "a calculated one from the Open Quantum Materials Database"}, "values": {"plasma_frequency_eV": 3.46, "rms_fermi_velocity_1e5_m_per_s": 3.54, "resistivity_times_mean_free_path_1e-16_ohm_m2": 15.8, "lowest_plasma_frequency_eV": 3.43, "highest_plasma_frequency_eV": 3.47, "resistivity_times_mean_free_path_along_best_axis_1e-16_ohm_m2": 15.0, "resistivity_times_mean_free_path_along_worst_axis_1e-16_ohm_m2": 17.5}, "ground_state": {"method": "r²SCAN", "program": "dft", "energy_above_hull_meV_per_atom": 104, "magnetic_order": "none"}, "notes_on_the_results": {"notes": ["The plasma frequency is 3.47 eV in the ab plane and 3.43 along c, with a root mean square of 3.46. On their own k-mesh, these sums have 0.52 states per eV and atom at the Fermi level.", "The resistivity times λ is 15.0 × 10⁻¹⁶ Ω m² in the ab plane and 17.5 along c, with a harmonic mean of 15.8."]}, "run_times": {"this_property": ["r²SCAN single point with band energies (12 atoms, 288 k-points, bands at 54 k-points): 19 s on 4 vCPUs (AMD EPYC).", "r²SCAN single point with band energies, 6 runs (12 atoms, 288 k-points): from 14 s (bands at 132 k-points) to 27 s (bands at 320 k-points) on 16 vCPUs (AMD EPYC), summing to 2.1 min.", "BoltzTraP2, band interpolation and Boltzmann transport, 4 runs (12 atoms, 6 bands): from 4 s (54 irreducible k-points) to 7 s (616 irreducible k-points) on 4 vCPUs (AMD EPYC), summing to 20 s.", "Together these used 37 vCPU-minutes."]}}